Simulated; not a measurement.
{"formula": "KMgAs", "space_group": "P4/nmm", "property": "large polarons", "method": {"name": "r²SCAN+rVV10, by Fröhlich's model and Feynman's solution of it, from the band masses, the Born charges and the vibrations at Γ, with the response to a field in r²SCAN", "program": "dft", "known_error": "In our tests on six simple semiconductors and halides, the electrons' coupling lay within 20% of the value that follows from measurements in five (listed by Devreese, arXiv:cond-mat/0004497) and was half of it in CuCl (whose measured phonon we took from memory), and holes, edges of d or f bands and compounds of Pb, Bi or Po weren't tested."}, "notes": ["Spin–orbit coupling is left out. Where an edge is made of the levels of As, other than s levels, it can change that carrier's mass severalfold, and the other values change with the mass.", "Masses are in electron masses, at the polar phonons' energy from each band edge, and α is the Fröhlich coupling. The model leaves out short-range forces, which can trap a carrier whatever its α.", "The remaining notes are on the crystal's structure and ground state.", "The gap in r²SCAN+rVV10 is typically 20 to 30% too narrow, by our tests."], "values": {"electron_frohlich_coupling": 0.717, "electron_polaron_binding_meV": 19, "electron_polaron_mass_m_e": 0.2, "hole_frohlich_coupling": null, "hole_polaron_binding_meV": null, "hole_polaron_mass_m_e": null, "mean_longitudinal_polar_phonon_meV": 26}, "structure": {"origin_choice": 2, "cell": {"a": 4.531, "c": 7.699}, "sites": [["K", "2c", 0.25, 0.25, 0.3595], ["Mg", "2a", 0.75, 0.25, 0], ["As", "2c", 0.25, 0.25, 0.8081]], "relaxed_in": "r²SCAN+rVV10", "starting_structure": "a calculated one from the Materials Project"}, "ground_state": {"method": "r²SCAN+rVV10", "program": "dft", "energy_above_hull_meV_per_atom": 0, "magnetic_order": "none"}, "notes_on_the_results": {"notes": ["ε∞ is 5.85 and ε₀ is 10.3, and 1/ε∞ − 1/ε₀, as a mean over directions, is 0.0740. The longitudinal polar modes that screen most lie between 14 and 34 meV.", "Electrons, at Γ: the conductivity mass is 0.18, and α uses ⟨√m⟩² = 0.18. Summed over the polar modes, α is 0.72, and with a mean phonon of 26 meV the length √(ħ/2mω) is 28.7 Å. The polaron is bound by 19.0 meV, and its mass is 0.20.", "Holes, at Z: the conductivity mass is 0.96, and α uses ⟨√m⟩² = 1.2, over 2 bands. Summed over the polar modes, α is 1.90, and with a mean phonon of 26 meV the length √(ħ/2mω) is 11.2 Å. The polaron is bound by 50.0 meV, and its mass is 1.6. With the band's anisotropy, the coupling is taken to add to the polaron's mass as α = 2.58 would in a round band. The bands' mixing, which is left out, would make the polaron heavier. By direction and band, the masses run from about 0.26 to 16 or more, so one mass stands for them only roughly. None of these numbers for the holes counts as a value, since in r²SCAN+rVV10 another valley at Γ, or a flat stretch of the band, lies within 0.05 eV of their edge, and the model leaves that out."]}, "run_times": {"this_property": ["r²SCAN+rVV10 finite-difference Γ-point phonons with their ground state (6 atoms, 100 k-points): 24 s on 4 vCPUs (AMD EPYC 9R45).", "r²SCAN DFPT permittivity and Born charges with their ground state (6 atoms, 100 k-points, further k-points of its own for the field's response): 43 s on 4 vCPUs (AMD EPYC).", "r²SCAN+rVV10 single point with band energies, 4 runs (6 atoms, 75 k-points): from 4 s (bands at 3 k-points) to 6 s (bands at 49 k-points) on 4 vCPUs (AMD EPYC), summing to 21 s.", "Together these used 5.9 vCPU-minutes."]}}